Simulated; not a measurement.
{"formula": "MgMoRu2", "space_group": "Fm-3m", "property": "plasma frequency and Fermi velocity", "method": {"name": "r²SCAN", "program": "The DFT code and BoltzTraP2 26.3.1", "known_error": "In our tests on 28 metals, its plasma frequencies missed the measured ones by 13% in the median and were mostly too high, most of all in the magnets Fe and FeSn, at 1.7 and 2.6 times the measured."}, "notes": ["BoltzTraP2 interpolated the bands from 1903 irreducible k-points. The sums over the Fermi surface are at 300 K, without spin–orbit coupling. The plasma frequency is Drude's, unscreened. All electrons are taken to have one mean free path λ, which isn't calculated. Correlations that make electrons heavier are left out."], "structure": {"cell": {"a": 6.143}, "sites": [["Mg", "4a", 0, 0, 0], ["Mo", "4b", 0.5, 0.5, 0.5], ["Ru", "8c", 0.25, 0.25, 0.25]], "relaxed_in": "r²SCAN", "starting_structure": "a calculated one from the Alexandria database"}, "values": {"plasma_frequency_eV": 2.74, "rms_fermi_velocity_1e5_m_per_s": 5.16, "resistivity_times_mean_free_path_1e-16_ohm_m2": 35.6}, "ground_state": {"method": "r²SCAN", "program": "dft", "energy_above_hull_meV_per_atom": 0, "magnetic_order": "none"}, "notes_on_the_results": {"notes": ["On their own k-mesh, these sums have 0.16 states per eV and atom at the Fermi level."]}, "run_times": {"this_property": ["r²SCAN single point with band energies, 8 runs (4 atoms, 9×9×9 k-mesh): from 5 s (bands at 56 k-points) to 13 s (bands at 752 k-points) on 4 vCPUs (AMD EPYC), summing to 72 s.", "r²SCAN single point with band energies (4 atoms, 9×9×9 k-mesh, bands at 1,903 k-points): 8 s on 16 vCPUs (AMD EPYC).", "BoltzTraP2, band interpolation and Boltzmann transport, 5 runs (4 atoms, 4 bands): from 6 s (56 irreducible k-points) to 42 s (1,903 irreducible k-points) on 4 vCPUs, summing to 73 s.", "Together these used 12 vCPU-minutes."]}}